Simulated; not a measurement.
{"formula": "NaAlH3", "space_group": "Imm2", "property": "spin–orbit splittings at the band edges", "method": {"name": "r²SCAN with spin–orbit coupling", "program": "dft", "known_error": "In our tests on 11 semiconductors with no atom heavier than tellurium, r²SCAN's split-off energies were typically 5% under the measured ones (in Carrier and Wei, arXiv:cond-mat/0403409), while its gaps are usually too narrow, and its spin splittings have had only one test against measurement (Sakano et al., arXiv:1205.3005)."}, "notes": ["The bands, and so the gap, were made self-consistent with spin–orbit coupling, with no atom moved.", "Coordinates of k are in the reciprocal axes of the conventional cell.", "The remaining notes are on the crystal's structure and ground state.", "The gap in r²SCAN is typically 20 to 30% too narrow, by our tests."], "structure": {"cell": {"a": 6.821, "b": 9.275, "c": 4.544}, "sites": [["Na", "4d", 0, 0.1847, 0], ["Al", "4c", 0.308, 0, 0.4277], ["H", "4c", 0.2077, 0, 0.1006], ["H", "8e", 0.2145, 0.1468, 0.5754]], "relaxed_in": "r²SCAN", "starting_structure": "a calculated one from the Alexandria database"}, "values": {"r²SCAN_gap_without_the_coupling_eV": 2.69, "r²SCAN_gap_with_the_coupling_eV": 2.69, "valence_top_at": "zone-boundary point k = (0.5, 0, 0.5)", "conduction_bottom_at": "zone-boundary point k = (0, 0.5, 0.5)", "valence_spin_splitting_meV": 0, "valence_spin_splitting_coefficient_α_eV_Å": "under 0.05", "conduction_spin_splitting_meV": 0, "conduction_spin_splitting_coefficient_α_eV_Å": "under 0.05"}, "ground_state": {"method": "r²SCAN", "program": "dft", "energy_above_hull_meV_per_atom": 55, "magnetic_order": "none"}, "notes_on_the_results": {"notes": ["Without the coupling, neither edge is a threefold level that lies clear of the other bands, so no split-off energy is given.", "Spins at the valence edge: the band's two branches lie within 1 meV of each other. Near the zone-boundary point k = (0.5, 0, 0.5) they have no splitting that is linear in k, or one with a coefficient under 0.05 eV Å.", "Spins at the conduction edge: the band's two branches lie within 1 meV of each other. Near the zone-boundary point k = (0, 0.5, 0.5) they have no splitting that is linear in k, or one with a coefficient under 0.05 eV Å."]}, "run_times": {"this_property": ["r²SCAN+SOC single point with band energies (10 atoms, 72 k-points, with a search for the band edges over many further k-points): 11 s on 16 vCPUs (Intel Xeon)."]}}